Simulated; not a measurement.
{"formula": "HfZrSi", "space_group": "Fmmm", "property": "relaxed structure and formation energy", "method": {"name": "r²SCAN", "program": "dft", "known_error": "On alloys and other crystals with few anions or none in our tests, it missed measured formation enthalpies by 0.05 eV per atom and volumes by 1.5% on average. Its competing phases and elements may have used one too. Put on one zero, their energies agreed within 0.13 meV per atom in nine of ten, but about one magnetic run in fifty ended in another state."}, "notes": ["A learned potential took the relaxation's first steps, and DFT finished it. No distortion of lower symmetry was looked for, except any that an order of spins or orbitals brings, so the crystal may be unstable against one.", "The values with spin–orbit coupling rest on a further run, with no atom moved. All the others leave it out.", "The hull is built from a list of measured and predicted phases of these elements, in the same method. Most of those were relaxed by a learned potential and then loosely by DFT, which in a few left the potential's cell as it was.", "In our tests the cohesive energies of 22 transition metals missed by 0.4 eV per atom on average, and a compound carries its elements' errors in proportion.", "The states at the Fermi level are averaged over about 0.1 eV.", "The formation energy is relative to hcp Hf, ω-Zr (lower in r²SCAN than its usual form) and diamond Si.", "Our list of phases has no other structure of this formula, so none was compared."], "structure": {"cell": {"a": 5.232, "b": 9.279, "c": 9.369}, "sites": [["Hf", "8i", 0, 0, 0.1579], ["Zr", "8h", 0, 0.3437, 0], ["Si", "8f", 0.25, 0.25, 0.25]], "relaxed_in": "r²SCAN", "before_relaxation": {"source": "a calculated one from the Alexandria database", "space_group": "Fmmm", "cell": {"a": 5.25, "b": 9.312, "c": 9.375}, "sites": [["Hf", "8i", 0, 0, 0.1581], ["Zr", "8h", 0, 0.3435, 0], ["Si", "8f", 0.25, 0.25, 0.25]]}}, "values": {"formation_energy_eV_per_atom": -0.805, "energy_above_hull_meV_per_atom": 3, "cohesive_energy_eV_per_atom": 6.38, "band_gap_eV": 0.0, "states_at_fermi_level_per_eV_per_atom": 0.43, "unenhanced_sommerfeld_coefficient_mJ_per_K2_per_mol_of_atoms": 1.01, "density_g_per_cm3": 8.7, "volume_Å3_per_atom": 18.95, "magnetic_order": "none", "formation_energy_with_spin_orbit_eV_per_atom": -0.805, "band_gap_with_spin_orbit_eV": 0.0, "states_at_fermi_level_with_spin_orbit_per_eV_per_atom": 0.43, "dimensions_of_bonding": 3, "is_polar": false, "nearest_neighbours_Å": {"Si–Si": 2.62, "Hf–Si": 2.8, "Zr–Si": 2.82}, "neighbours": {"Hf": "4 Si at 2.80 Å, 3 Hf (1 at 2.96 and 2 at 3.13 Å) and 8 Zr (4 at 3.34 and 4 at 3.52 Å)", "Zr": "4 Si at 2.82 Å, 3 Zr (1 at 2.90 and 2 at 3.14 Å) and 8 Hf (4 at 3.34 and 4 at 3.52 Å)", "Si": "2 Si at 2.62 Å, 4 Hf at 2.80 Å and 4 Zr at 2.82 Å"}, "lowest_mixture_of_other_formulas": [{"formula": "Hf2Si", "space_group": "I4/mcm", "share_of_atoms": 0.5, "formation_energy_eV_per_atom": -0.789, "structure_is_from": "the Materials Project"}, {"formula": "Zr2Si", "space_group": "I4/mcm", "share_of_atoms": 0.5, "formation_energy_eV_per_atom": -0.827, "structure_is_from": "the Materials Project"}], "energy_above_that_mixture_meV_per_atom": 3}, "notes_on_the_results": {"notes": ["The relaxed crystal is itself among the listed phases, one from Alexandria.", "No lower state came from starting with parallel or opposed spins."]}, "run_times": {"relaxation_and_ground_state": ["The learned potential PET-MAD, first guess at the structure, which DFT may not use (6 atoms): 11 s on 4 vCPUs (AMD EPYC).", "r²SCAN single point, 12 runs: from 12 s (6 atoms, 320 k-points, light settings) to 40 s (12 atoms, 160 k-points, spin-polarised, light settings) on 4 vCPUs (AMD EPYC), summing to 4.3 min.", "r²SCAN relaxation (6 atoms, 7×7×7 k-mesh, 5 steps): 22 s on 4 vCPUs (AMD EPYC).", "r²SCAN relaxation (6 atoms, 768 k-points, 4 steps): 10 s on 16 vCPUs (AMD EPYC).", "r²SCAN single point with band energies (6 atoms, 360 k-points, bands at 313 k-points): 10 s on 16 vCPUs (AMD EPYC).", "r²SCAN single point with density of states (6 atoms, 6×6×6 k-mesh, 12×12×12 k-mesh for the density of states): 17 s on 4 vCPUs (AMD EPYC).", "r²SCAN+SOC single point with density of states (6 atoms, 6×6×6 k-mesh, 12×12×12 k-mesh for the density of states): 22 s on 16 vCPUs (AMD EPYC).", "Together these used 32 vCPU-minutes."]}}